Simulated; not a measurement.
{"formula": "Ba2B6O9(OH)4", "space_group": "P2_1", "property": "the gap and the moments in a hybrid functional", "method": {"name": "a hybrid functional, starting from the crystal as relaxed in r²SCAN", "program": "dft", "settings": {"hybrid": "r2SCANh"}, "run_in": "r²SCANh", "as_run": ["The DFT code calculated the crystal as relaxed in r²SCAN, with no atom moved, in r²SCANh, which has 10% exact exchange at every range, with the rest of exchange and correlation from r²SCAN."], "in_general": "Bands and any moments are made self-consistent in the hybrid from the ground state's magnetic order, with atoms held and without spin–orbit coupling. The less a crystal screens, the more exact exchange it needs. In our tests against 125 nonmagnetic solids' measured gaps, HSE06 was mostly nearer where PBE0 gave under 5 eV, which averaged 0.5 too wide. PBE0 was nearer above. Beyond 6.5 eV both fell short. The DFT code gives the levels and the moments, and our own scripts find the band edges among them."}, "notes": ["The DFT code calculated the crystal as relaxed in r²SCAN, with no atom moved, in r²SCANh, which has 10% exact exchange at every range, with the rest of exchange and correlation from r²SCAN."], "values": {"band_gap_by_r²SCANh_in_eV": 6.96}, "structure": {"cell": {"a": 6.837, "b": 8.721, "c": 8.474, "beta": 100.68}, "sites": [["Ba", "2a", 0.1952, 0, 0.2822], ["Ba", "2a", 0.2458, 0.1397, 0.7638], ["H", "2a", 0.184, 0.8017, 0.6051], ["H", "2a", 0.3228, 0.5477, 0.7381], ["H", "2a", 0.3789, 0.8387, 0.0062], ["H", "2a", 0.4416, 0.2692, 0.2095], ["B", "2a", 0.0721, 0.3544, 0.0574], ["B", "2a", 0.0955, 0.3638, 0.3667], ["B", "2a", 0.1403, 0.6344, 0.0527], ["B", "2a", 0.355, 0.5699, 0.4089], ["B", "2a", 0.367, 0.463, 0.9636], ["B", "2a", 0.4577, 0.2935, 0.4526], ["O", "2a", 0.0083, 0.5158, 0.0344], ["O", "2a", 0.0375, 0.2944, 0.2075], ["O", "2a", 0.063, 0.7747, 0.0794], ["O", "2a", 0.0823, 0.8736, 0.5573], ["O", "2a", 0.162, 0.5273, 0.3614], ["O", "2a", 0.2507, 0.2705, 0.4657], ["O", "2a", 0.2669, 0.465, 0.7924], ["O", "2a", 0.2802, 0.337, 0.039], ["O", "2a", 0.3351, 0.6137, 0.0411], ["O", "2a", 0.4087, 0.7232, 0.4078], ["O", "2a", 0.4171, 0.9459, 0.0173], ["O", "2a", 0.4879, 0.721, 0.6908], ["O", "2a", 0.4973, 0.962, 0.5481]], "relaxed_in": "r²SCAN", "starting_structure": "a measured one from the Crystallography Open Database"}, "notes_on_the_results": {"notes": ["Band gap (r²SCANh): 6.96 eV, direct, at Γ. r²SCAN's own gap is 6.06 eV, and direct."]}, "run_times": {"this_calculation": ["r²SCANh single point with band energies (50 atoms, 12 k-points, bands at 7 k-points): 1.7 min on 16 vCPUs (Intel Xeon)."]}}